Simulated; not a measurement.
{"formula": "K2CaPaS4", "space_group": "P2/m", "property": "band gap", "method": {"name": "HSE06, without phonons or spin–orbit coupling", "program": "dft", "known_error": "We have no test on such magnets, and in our tests on four magnetic dioxides of actinides HSE06 missed the measured gap by 0.3 eV on average."}, "notes": ["Whether the gap is direct is judged in the zone of the magnetic cell, which is twice as large as the crystal's primitive cell and folds its bands.", "Spin–orbit coupling, which is left out, splits a partly filled f shell, and may change this gap markedly.", "The remaining notes are on the crystal's structure and ground state.", "Few compounds of Pa have been made, so a missing competing phase is likelier than usual.", "A partly filled 5f shell has several states in r²SCAN, and a calculation can end in one that is up to 0.1 eV per atom above the lowest, with another gap and another ranking of the magnetic orders.", "r²SCAN puts the filled 5f levels of protactinium too high and the empty ones too low, so the real gap may be much wider than r²SCAN's.", "r²SCAN+rVV10 can choose the wrong magnetic order, or give one to a crystal that really has none."], "caution": "The crystal's structure or ground state is in some doubt; see the notes after the results.", "structure": {"cell": {"a": 7.083, "b": 4.141, "c": 7.622, "beta": 108.1}, "sites": [["K", "1a", 0, 0, 0], ["K", "1e", 0.5, 0.5, 0], ["Ca", "1f", 0, 0.5, 0.5], ["Pa", "1g", 0.5, 0, 0.5], ["S", "2m", 0.2485, 0, 0.7051], ["S", "2n", 0.2735, 0.5, 0.2932]], "relaxed_in": "r²SCAN+rVV10", "starting_structure": "a calculated one from the Alexandria database"}, "values": {"band_gap_eV": 2.05, "gap_type": "indirect, but nearly direct", "least_direct_gap_eV": 2.06, "band_gap_with_spin_orbit_eV": null}, "ground_state": {"method": "r²SCAN+rVV10", "program": "dft", "energy_above_hull_meV_per_atom": 4, "band_gap_eV": 0.74, "band_gap_with_spin_orbit_eV": 0.59, "magnetic_order": "antiferromagnetic"}, "notes_on_the_results": {"notes": ["HSE06 with spin–orbit coupling isn't set up here for magnets. The change that the coupling makes in r²SCAN+rVV10 would leave a gap of 1.90 eV, but what it does to this partly filled shell there needn't hold in HSE06.", "The remaining notes are on the crystal's structure and ground state.", "The ground state's moments on protactinium are the spins alone, without the orbital moments that spin–orbit coupling brings. The real moments on protactinium, and their order, may be quite different, or they may vanish."]}, "run_times": {"this_property": ["HSE06 single point with band energies, 2 runs (16 atoms, 20 k-points, bands at 8 k-points, spin-polarised): 8.7 to 12 min each on 16 vCPUs (Intel Xeon).", "PBEsol+U single point, 3 runs (16 atoms, 6 k-points, spin-polarised): 12 to 70 s each on 4 vCPUs (Intel Xeon), summing to 2.0 min.", "PBEsol+U search for the lowest filling of the orbitals (16 atoms, 6 k-points, spin-polarised, light settings): 3.1 min on 4 vCPUs (Intel Xeon).", "Together these used 5.8 vCPU-hours."]}}